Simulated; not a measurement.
{"formula": "BaZrWO6", "space_group": "P-31c", "property": "Seebeck coefficient against doping and temperature", "of": {"carriers": "electrons"}, "method": {"name": "Boltzmann equation at a constant relaxation time, on r²SCAN's bands with spin–orbit coupling", "program": "The DFT code and BoltzTraP2 26.3.1", "known_error": "In our only tests with gaps over 1 eV in r²SCAN, on three oxides and TiCoSb, whose gaps reach 2.2 eV, it fell short of all 14 measured coefficients, typically by a third. Our checks add no k-points between the lines that a note describes, so a value can occasionally be off by several times what they show, above all where many bands cross near an edge, as in a supercell."}, "notes": ["Each mass is that of one parabolic band with as many electrons and the same conductivity or Seebeck coefficient.", "The values without an axis are for grains of all orientations side by side.", "While one sign of carrier conducts, the coefficient depends on how the relaxation time changes with energy, and not on its length. The second set of values has scattering in proportion to the density of states, which in doped crystals missed measurements by more, nearly always falling short, and sometimes had the wrong sign.", "Doping only moves the Fermi level in the static crystal's bands, which is crude at 10²¹ per cm³. Phonon drag and polarons are left out, and whether the crystal can be so doped or so heated isn't calculated.", "The remaining notes are on the crystal's structure and ground state.", "In a wide-gap oxide of Ti, V, Nb, Ta, Mo or W, the gap in r²SCAN is typically 0 to 15% below the measured edge of absorption, by our tests."], "caution": "Some of these results are doubtful; see the notes after them.", "structure": {"cell": {"a": 5.416, "c": 11.268}, "sites": [["Ba", "2b", 0, 0, 0], ["Zr", "2c", "1/3", "2/3", 0.25], ["W", "2d", "2/3", "1/3", 0.25], ["O", "12i", 0.0226, 0.4018, 0.6517]], "relaxed_in": "r²SCAN", "starting_structure": "a calculated one from the Alexandria database"}, "values": {"net_doping_per_cm3": [1e+18, 1e+19, 1e+20, 1e+21], "seebeck_coefficient_microvolt_per_K": {"300 K": [-718, -520, -322, -127], "600 K": [-778, -579, -381, -182], "900 K": [-814, -616, -418, -219]}, "seebeck_coefficient_with_scattering_by_density_of_states_microvolt_per_K": {"300 K": [-675, -477, -280, -90], "600 K": [-749, -550, -352, -155], "900 K": [-799, -601, -403, -207]}, "seebeck_coefficient_by_axis_microvolt_per_K": {"a": {"300 K": [-716, -517, -319, -121], "600 K": [-770, -571, -373, -173], "900 K": [-807, -608, -410, -211]}, "c": {"300 K": [-732, -533, -337, -154], "600 K": [-807, -609, -410, null], "900 K": [null, null, null, null]}}, "conductivity_over_relaxation_time_1e18_per_ohm_m_s": {"300 K": [0.0059, 0.059, 0.58, 4.8], "600 K": [0.0031, 0.031, 0.3, 2.6], "900 K": [0.0019, 0.019, 0.19, 1.7]}, "conductivity_over_relaxation_time_by_axis_1e18_per_ohm_m_s": {"a": {"300 K": [0.0073, 0.073, 0.71, 5.9], "600 K": [0.0036, 0.036, 0.36, 3.1], "900 K": [0.0022, 0.022, 0.22, 1.9]}, "c": {"300 K": [0.0031, 0.031, 0.3, 2.6], "600 K": [0.0019, 0.019, 0.19, null], "900 K": [null, null, null, null]}}, "fermi_level_above_the_conduction_band_bottom_eV": {"300 K": [-0.16, -0.1, -0.04, 0.03], "600 K": [-0.38, -0.27, -0.15, -0.02], "900 K": [-0.63, -0.45, -0.27, -0.08]}, "conductivity_mass_in_electron_masses": {"300 K": [4.8, 4.8, 4.9, 5.9], "600 K": [9.2, 9.2, 9.3, 11], "900 K": [15, 15, 15, 16]}, "seebeck_mass_in_electron_masses": {"300 K": [5.7, 5.7, 5.6, 4.9], "600 K": [4.5, 4.5, 4.5, 4.1], "900 K": [4.0, 4.0, 4.0, 3.8]}, "highest_power_factor_over_relaxation_time_1e10_W_per_m_K2_s": {"300 K": 9.1, "600 K": 8.8, "900 K": 8.2}, "doping_at_that_power_factor_per_cm3": {"300 K": 5e+20, "600 K": 9e+20, "900 K": 1e+21}, "seebeck_coefficient_at_that_power_factor_microvolt_per_K": {"300 K": -188, "600 K": -195, "900 K": -219}, "gap_of_these_bands_eV": 3.76}, "ground_state": {"method": "r²SCAN", "program": "dft", "energy_above_hull_meV_per_atom": 91, "magnetic_order": "none"}, "notes_on_the_results": {"notes": ["The bands have a gap of 3.76 eV, against a gap of 3.84 eV without spin–orbit coupling.", "Within 0.3 eV of their bottom, the conduction bands have minima at Γ (one valley), at a point near k = (0.67, −0.33, 0.28) (2 valleys), at L (3 valleys, 0.14 eV higher), at M (one valley, 0.22 eV higher) and further off at other points. Here k is in the reciprocal axes of the conventional cell. Valleys with a barrier of under 15 meV between them count as one. Where two bands cross, the interpolation can make the crossing look like a valley.", "The sums count the calculated bands' states within 1.2 eV of the band edges, with BoltzTraP2's limit on the Fermi function's argument (fd._FD_XMAX) set to 60. For the second set, our script finds the mean squared velocity at each energy in bins of 0.005 meV, on up to eight randomly shifted k-meshes.", "BoltzTraP2 interpolated the bands from 109 k-points that symmetry leaves distinct, and misses further points near the edges by about 2 meV. The crystal's lattice planes lie up to 11.3 Å apart, so each k-point near a band edge was put on a line of 16 across the zone, at right angles to those planes. As a check, the sums were repeated with lines of half as many, and with a Fourier series that is smoother from one line to the next, each time with other random shifts. That changes the given tables of Seebeck coefficients and conductivities by 5% or less, with a coefficient's size taken as at least 86 μV/K and at most 500. Any that it changes by over 5%, or doesn't give, is null, as is an axis's coefficient wherever its conductivity is. So is any mass or power factor that rests on one, or itself changes by over 10%, or whose best doping isn't settled.", "The highest power factor is sought among the dopings of 10¹⁷ to 10²¹ per cm³ that give the coefficient the carriers' own sign, and leave the Fermi level within 0.5 eV of the gap. At 900 K it is still rising at one of those limits."]}, "run_times": {"this_property": ["r²SCAN+SOC single point with band energies, 2 runs (18 atoms, 48 k-points): 13 s (bands at 38 k-points) and 23 s (bands at 28 k-points) on 16 vCPUs.", "r²SCAN+SOC single point with band energies (18 atoms, 48 k-points, bands at 81 k-points): 94 s on 16 vCPUs (Intel Xeon).", "BoltzTraP2, band interpolation and Boltzmann transport, 3 runs (18 atoms, 19 bands): from 21 s (57 irreducible k-points) to 24 s (109 irreducible k-points) on 4 vCPUs (AMD EPYC), summing to 68 s.", "BoltzTraP2, band interpolation and search for valleys (18 atoms, 19 bands, 34 irreducible k-points): 3 s on 4 vCPUs (AMD EPYC).", "Together these used 39 vCPU-minutes."]}}